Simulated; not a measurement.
{"series": "Ru(acac)3* → Ru(acac)2* + acac* (acac is acetylacetonate, C5H7O2) on Ru(10-15)", "what_changes": "the layer that covers the face", "about": "These values are gathered from the members' own records, and the series may have further members that aren't given here. A pair of members is compared in the methods that have both. The methods disagree on it if two put it in opposite orders, each by more than any stated margin, and it's otherwise too close to tell if one is within that margin. Signs are counted likewise. A percentage is null where the mean size is within the margin. Agreement between methods doesn't show that they're right.", "quantities": [{"quantity": "the top above the free molecule, in eV", "methods_and_checks": ["Plane-wave PAW DFT. rev-vdW-DF2 made the structures and vibrations, from starts that learned potentials proposed, and r²SCAN+rVV10, optB88-vdW and RPBE are single points on those structures. optB88-vdW is close kin to rev-vdW-DF2, so their agreement shows little. RPBE has no dispersion, so it binds large fragments too weakly, to the slab and to each other. A star marks what is adsorbed. Energies are electronic, with no zero-point energy unless they say so. PET-MAD ran with D3 dispersion. A covered cell keeps its whole layer, and no barrier to getting through that is counted. Against 15 barriers of small molecules on Ru, Rh, Ir and NiAl, derived from measurements (three are those of functionals that match molecular beams, one of them RPBE), the mean absolute error was 0.41 eV (46% of the mean size) in rev-vdW-DF2, 0.50 (55%) in r²SCAN+rVV10, 0.35 (39%) in optB88-vdW and 0.16 (18%) in RPBE. On average rev-vdW-DF2 put the 7 from the gas 0.56 eV (77%) too low, the 5 splittings on the surface 0.29 eV (31%) too low and the 3 recombinations 0.28 eV (22%) too high. In rev-vdW-DF2, 29 differences between them of over 0.2 eV (0.87 on average) were 58% off, and 86% had the right sign. So rev-vdW-DF2 missed our pass mark (0.2 eV and 25%, with differences under 50% off and 85% right in sign). RPBE met it. Trends between faces are barely tested. No measured case had a halogen, a precursor or a large ligand, or was on Mo or a silicide. That check is of clean faces. Among spectators only two values were checked, water's binding among O on Ru and CO's barrier to burning among O on Rh (with 0.44 of a layer, against the measured 0.5), and the mean absolute error was 0.18 eV (20% of the mean size) in rev-vdW-DF2, 0.33 (37%) in r²SCAN+rVV10, 0.18 (21%) in optB88-vdW and 0.27 (30%) in RPBE. These are too few for a pass."], "members": [{"member": "none", "rev-vdW-DF2": -4.96, "r²SCAN+rVV10": -5.76, "optB88-vdW": -4.88, "RPBE": -0.48}, {"member": "acac*, 2 in the cell, or 1.2 a nm² (acac is acetylacetonate, C5H7O2)", "note": "Its own record lists doubts.", "rev-vdW-DF2": -3.97, "r²SCAN+rVV10": -4.68, "optB88-vdW": -4.06, "RPBE": 1.3}, {"member": "CH3*, 7 in the cell, or 4.1 a nm²", "note": "Its own record lists doubts.", "rev-vdW-DF2": -3.0, "r²SCAN+rVV10": -3.66, "optB88-vdW": -3.06, "RPBE": 2.74}, {"member": "Al*, 10 in the cell, or 5.9 a nm²", "note": "Its own record lists doubts.", "rev-vdW-DF2": -1.32, "r²SCAN+rVV10": -1.57, "optB88-vdW": -1.49, "RPBE": 2.04}, {"member": "CO*, 10 in the cell, or 5.9 a nm²", "note": "Its own record lists doubts.", "rev-vdW-DF2": -3.88, "r²SCAN+rVV10": -4.77, "optB88-vdW": -3.89, "RPBE": 2.6}, {"member": "NH*, 10 in the cell, or 5.9 a nm²", "note": "Its own record lists doubts. ", "rev-vdW-DF2": -2.18, "r²SCAN+rVV10": -2.76, "optB88-vdW": -2.29, "RPBE": 2.59}, {"member": "O*, 10 in the cell, or 5.9 a nm²", "note": "Its own record lists doubts. ", "rev-vdW-DF2": -2.49, "r²SCAN+rVV10": -3.19, "optB88-vdW": -2.77, "RPBE": 2.06}, {"member": "H*, 15 in the cell, or 8.9 a nm²", "rev-vdW-DF2": -3.42, "r²SCAN+rVV10": -4.01, "optB88-vdW": -3.17, "RPBE": 1.38}, {"member": "B*, 18 in the cell, or 10.6 a nm²", "note": "The reactants are still whole on both sides of this saddle, so it only changes how they're bound. Its own record lists doubts.", "rev-vdW-DF2": -2.48, "r²SCAN+rVV10": -2.93, "optB88-vdW": -2.46, "RPBE": 0.71}], "agreement": {"margin": 0.05, "all methods but RPBE": {"on_each_member's_sign": {"agree": 9, "disagree": 0}, "on_each_pair's_order": {"agree": 34, "disagree": 1, "too_close_to_tell": 1}}, "all methods": {"on_each_member's_sign": {"agree": 1, "disagree": 8}, "on_each_pair's_order": {"agree": 21, "disagree": 13, "too_close_to_tell": 2}}, "r²SCAN+rVV10 against rev-vdW-DF2": {"on_each_member's_sign": {"agree": 9, "disagree": 0}, "on_each_pair's_order": {"agree": 34, "disagree": 1, "too_close_to_tell": 1}, "mean_difference": -0.626, "mean_absolute_difference_as_percent_of_the_mean_size": 20.3, "mean_absolute_difference_in_changes_between_members_as_percent_of_their_mean_size": 16.8}, "optB88-vdW against rev-vdW-DF2": {"on_each_member's_sign": {"agree": 9, "disagree": 0}, "on_each_pair's_order": {"agree": 35, "disagree": 0, "too_close_to_tell": 1}, "mean_difference": -0.0411, "mean_absolute_difference_as_percent_of_the_mean_size": 3.9, "mean_absolute_difference_in_changes_between_members_as_percent_of_their_mean_size": 13.6}, "RPBE against rev-vdW-DF2": {"on_each_member's_sign": {"agree": 1, "disagree": 8}, "on_each_pair's_order": {"agree": 22, "disagree": 11, "too_close_to_tell": 3}, "mean_difference": 4.74, "mean_absolute_difference_as_percent_of_the_mean_size": 153.9, "mean_absolute_difference_in_changes_between_members_as_percent_of_their_mean_size": 93.5}}}]}